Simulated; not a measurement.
{"material": "amorphous SiO₂/largely crystalline HfO₂ with an oxide layer of 50% Mo and 50% Y", "family": "dipole layers between amorphous silica and largely crystalline hafnia", "design": {"dopant": "Y", "codopant": "Mo", "share": 50}, "added_cations_1e14_per_cm2": {"Mo": 3.63, "Y": 3.63}, "method": "Learned potentials made this structure. NEP89 quenched the two films, and PET-MAD relaxed them, and then, with every mass set to 25 u, melted the middle of the stack at 5000 K, held it at 3200 K for 4.5 ps, cooled it to 1400 K in 9 ps and then to 100 K, and relaxed it. r²SCAN at 500 eV (PAW, Γ point, dipole correction) then relaxed it for up to 12 steps, towards 0.12 eV/Å. Atoms tagged 0 stayed where the potentials put them, and those tagged 2 moved as one body. The undoped stacks' and crystalline oxides' values were calculated beforehand in the DFT code, with the same PAW files. A threshold shift is the vacuum step of a blank, which is the same stack with a layer of HfO₂, less this stack's.", "check_against_measurements": "This method missed its check: for six elements, differences between mean shifts were 0.32 V off, where 0.25 was allowed and predicting no change gives 0.44. That supports a large change's direction, and not its size. The other quantities are unchecked. No measured shift was compared for Mo. Measured with Y alone, in other stacks: −0.14 V for 0.1 nm of its oxide, and −0.22 V for 0.7 nm (Zheng et al., IEEE Transactions on Electron Devices, 2022).", "limits": "There is no silicon channel, gate metal or fixed charge, and the layer was put at the interface by hand. The potentials have no explicit long-range electrostatics. PET-MAD's energies favour large dipoles more than r²SCAN's do, so it probably exaggerates differences between layers. The slab's free faces can set its gap. The melt's height is fixed by an assumed volume for each oxide, which the added thickness mostly repeats.", "note": "This is one small glass. Its step scatters from glass to glass by 0.6 to 1.2 V, depending on the layer, so only the mean of many is a prediction. A state's shares are as the DFT code divides it among the atoms, and another division would give other shares.", "zero_of_the_shifts": "The blank only adds HfO₂ to HfO₂, which should shift nothing, yet its vacuum step lies 0.26 ± 0.05 V from that of the stack with no layer, for an unknown cause. So the zero of these shifts is unsure by about that much, and those from the blank were mostly more negative than the measured ones. This layer's mean shift is negative from the blank and positive from the stack with no layer, so the calculation doesn't show which way it moves a threshold.", "threshold_shift_of_all_cells_V": {"mean": -0.226, "standard_error": 0.074, "cells": 128, "mean_from_the_stack_with_no_layer": 0.039}, "r2SCAN": {"vacuum_step_hafnia_less_silica_eV": -1.39, "slab_gap_eV": 2.994, "highest_filled_state_shares": {"O": 0.95, "Si": 0.0, "Hf": 0.04, "Mo": 0.0, "Y": 0.0}, "lowest_empty_state_shares": {"O": 0.38, "Si": 0.0, "Hf": 0.02, "Mo": 0.57, "Y": 0.02}, "threshold_shift_V": -0.227, "largest_force_left_eV_per_angstrom": 0.065, "dopants": {"Mo": {"effective_coordination_number": 4.07, "oxygen_bond_angstrom": 1.793, "share_of_its_oxygens_on_Si": 0.12, "share_of_its_oxygens_on_Hf": 0.53}, "Y": {"effective_coordination_number": 4.91, "oxygen_bond_angstrom": 2.253, "share_of_its_oxygens_on_Si": 0.42, "share_of_its_oxygens_on_Hf": 0.42}}, "Si_O_Si_bridges": 42, "oxygens_on_one_Si": 12, "O_O_bonds": 0}, "structure_from_the_learned_potentials": {"cell_angstrom": [10.5, 10.5, 30.0], "elements": "O O O O Si O Si O O O O O Si O O Si Si Si O Si Si O O O Si O Si O O Si O O O Si O O O O O Si Si O O Si O O O O O Si Si O O O O O O Si Si O Si O O O Si Si O O Si O O Si O O Hf Hf O O O O O O O O O Hf Hf O Hf O Hf Hf Hf Hf O O Hf O Hf O O O O O O O O Hf Hf O Hf Hf Hf O O O Hf O O O O O O Hf O Hf O O O O O O Hf Hf O O O Hf O O O O Hf Hf O O O O Mo O Mo O O Y Y O O Mo O O O O O O Y O O Y Mo O", "tags": "10110000110111101011100100001110110111110001000101110100000011100101001011211212112221121211122221221211121222221122222121121111121221211112221211111111111111111111111111", "positions_angstrom": [[1.918, 8.0, 9.971], [8.443, 6.073, 7.781], [6.439, 1.755, 11.386], [5.471, 9.723, 11.732], [9.724, 2.888, 8.262], [2.887, 0.908, 7.967], [4.263, 3.494, 6.934], [10.034, 6.24, 5.771], [0.166, 9.873, 10.072], [0.53, 1.647, 11.393], [4.219, 4.968, 6.268], [10.255, 6.538, 10.103], [3.637, 1.747, 9.181], [5.248, 7.381, 15.67], [8.082, 5.918, 15.316], [7.697, 0.242, 5.792], [2.04, 1.832, 11.939], [8.454, 5.959, 6.148], [8.795, 0.503, 11.665], [1.185, 6.746, 10.822], [4.861, 3.448, 14.866], [3.634, 6.554, 8.129], [2.22, 6.694, 5.965], [2.608, 6.994, 14.973], [1.938, 1.7, 6.88], [7.77, 4.581, 5.557], [6.352, 8.117, 6.052], [4.83, 7.526, 5.907], [7.863, 5.704, 10.198], [5.967, 0.367, 10.682], [7.012, 4.389, 12.196], [3.028, 2.708, 6.178], [8.894, 8.63, 8.749], [9.144, 5.712, 9.207], [8.655, 2.882, 7.075], [9.344, 1.771, 9.399], [6.207, 3.595, 15.718], [5.259, 2.906, 13.372], [2.911, 2.026, 10.601], [7.339, 5.903, 11.714], [7.491, 9.409, 8.435], [9.236, 10.458, 5.348], [0.541, 7.594, 7.866], [9.957, 0.781, 10.538], [6.641, 9.567, 5.319], [3.904, 3.24, 8.527], [10.012, 4.357, 8.897], [7.043, 10.024, 9.828], [6.643, 8.289, 7.634], [3.254, 7.024, 9.611], [6.679, 2.814, 12.6], [3.803, 7.978, 12.679], [7.672, 0.173, 7.426], [4.174, 4.994, 14.599], [0.144, 10.117, 7.633], [0.609, 8.67, 5.464], [5.844, 3.1, 6.763], [0.024, 8.908, 8.714], [0.727, 7.261, 6.265], [7.322, 1.73, 5.24], [3.994, 6.36, 15.605], [1.076, 6.835, 12.429], [2.505, 5.783, 10.461], [1.306, 0.767, 5.708], [0.179, 10.134, 6.003], [5.023, 8.141, 11.688], [0.671, 2.4, 7.681], [6.176, 6.996, 11.93], [3.73, 6.478, 6.532], [7.495, 7.1, 5.506], [4.893, 0.819, 9.553], [7.357, 3.101, 6.146], [10.275, 6.887, 18.945], [5.002, 7.292, 18.979], [7.408, 7.073, 24.332], [6.001, 3.6, 20.518], [2.305, 5.219, 20.624], [8.556, 1.824, 24.76], [2.336, 3.932, 18.341], [8.882, 3.575, 22.947], [9.672, 4.375, 17.172], [2.367, 7.212, 19.022], [3.306, 5.32, 24.758], [0.908, 3.571, 22.754], [0.869, 8.823, 24.713], [1.083, 0.147, 20.686], [1.344, 3.336, 20.726], [8.557, 8.822, 24.76], [8.873, 8.301, 19.33], [6.157, 3.576, 22.747], [3.426, 8.919, 19.432], [1.974, 1.555, 14.824], [3.702, 5.456, 18.979], [7.408, 3.573, 24.334], [3.312, 8.827, 24.756], [6.116, 8.825, 24.701], [4.748, 8.826, 23.227], [2.378, 1.686, 20.639], [10.0, 8.824, 23.238], [3.311, 1.824, 24.756], [7.571, 0.608, 19.066], [3.627, 3.573, 22.939], [10.162, 8.83, 20.889], [7.39, 8.579, 17.929], [3.492, 8.848, 17.304], [3.632, 7.074, 22.947], [10.388, 1.715, 14.389], [4.747, 1.825, 23.227], [7.411, 0.072, 24.333], [0.867, 1.825, 24.715], [9.999, 1.824, 23.239], [2.161, 3.572, 24.337], [6.143, 10.475, 20.53], [1.716, 10.012, 18.852], [8.88, 7.077, 22.942], [6.111, 5.324, 24.704], [2.161, 7.073, 24.338], [6.158, 7.072, 22.745], [0.91, 7.076, 22.753], [5.155, 5.44, 21.061], [3.631, 0.076, 22.94], [4.939, 3.926, 18.962], [9.607, 9.65, 17.769], [2.166, 0.073, 24.338], [2.207, 8.824, 21.064], [6.189, 7.208, 20.637], [7.791, 3.75, 19.828], [10.354, 1.75, 21.158], [5.369, 1.773, 21.052], [0.864, 5.328, 24.705], [6.421, 10.384, 16.528], [8.554, 5.326, 24.756], [4.745, 5.323, 23.229], [5.47, 8.645, 17.193], [6.115, 1.826, 24.7], [4.897, 8.852, 21.12], [7.82, 6.507, 19.703], [9.221, 4.964, 19.298], [7.438, 8.879, 20.703], [8.884, 0.073, 22.947], [0.91, 0.072, 22.758], [6.159, 0.073, 22.747], [1.123, 7.012, 20.611], [9.995, 5.327, 23.233], [1.052, 1.87, 16.843], [10.375, 7.632, 15.012], [8.57, 1.588, 16.685], [8.314, 10.195, 14.591], [7.982, 0.107, 17.407], [8.556, 6.621, 12.597], [9.34, 0.501, 13.49], [5.071, 10.069, 18.93], [2.056, 3.057, 13.021], [2.001, 5.138, 13.719], [8.289, 3.474, 15.462], [4.559, 7.759, 10.158], [0.02, 9.749, 13.177], [0.935, 3.56, 17.294], [1.499, 4.24, 15.752], [3.732, 5.747, 17.05], [10.194, 5.337, 21.072], [1.884, 10.133, 15.353], [10.197, 4.874, 14.091], [3.663, 2.462, 15.354], [1.332, 8.884, 17.017], [0.105, 3.453, 19.168], [7.92, 2.349, 13.546], [2.043, 8.782, 13.545], [9.347, 6.413, 14.256], [2.434, 0.611, 12.965]]}, "structure_after_r2SCAN": {"cell_angstrom": [10.5, 10.5, 30.0], "elements": "O O O O Si O Si O O O O O Si O O Si Si Si O Si Si O O O Si O Si O O Si O O O Si O O O O O Si Si O O Si O O O O O Si Si O O O O O O Si Si O Si O O O Si Si O O Si O O Si O O Hf Hf O O O O O O O O O Hf Hf O Hf O Hf Hf Hf Hf O O Hf O Hf O O O O O O O O Hf Hf O Hf Hf Hf O O O Hf O O O O O O Hf O Hf O O O O O O Hf Hf O O O Hf O O O O Hf Hf O O O O Mo O Mo O O Y Y O O Mo O O O O O O Y O O Y Mo O", "tags": "10110000110111101011100100001110110111110001000101110100000011100101001011211212112221121211122221221211121222221122222121121111121221211112221211111111111111111111111111", "positions_angstrom": [[1.939, 7.924, 10.066], [8.443, 6.073, 7.781], [6.47, 1.717, 11.312], [5.402, 9.708, 11.689], [9.724, 2.888, 8.262], [2.887, 0.908, 7.967], [4.263, 3.494, 6.934], [10.034, 6.24, 5.771], [0.224, 9.857, 10.055], [0.516, 1.585, 11.396], [4.219, 4.968, 6.268], [10.247, 6.517, 10.105], [3.648, 1.735, 9.166], [5.24, 6.922, 15.67], [8.014, 5.531, 15.455], [7.697, 0.242, 5.792], [2.045, 1.653, 11.923], [8.454, 5.959, 6.148], [8.802, 0.395, 11.583], [1.194, 6.613, 10.813], [4.815, 3.117, 14.846], [3.634, 6.554, 8.129], [2.22, 6.694, 5.965], [2.558, 6.664, 15.014], [1.938, 1.7, 6.88], [7.77, 4.581, 5.557], [6.352, 8.117, 6.052], [4.83, 7.526, 5.907], [7.876, 5.639, 10.231], [5.945, 0.338, 10.649], [6.855, 4.34, 12.168], [3.028, 2.708, 6.178], [8.897, 8.64, 8.765], [9.13, 5.698, 9.213], [8.655, 2.882, 7.075], [9.35, 1.761, 9.389], [6.14, 3.246, 15.731], [5.234, 2.681, 13.329], [2.916, 1.92, 10.596], [7.316, 5.83, 11.739], [7.491, 9.409, 8.435], [9.236, 10.458, 5.348], [0.541, 7.594, 7.866], [9.971, 0.748, 10.497], [6.641, 9.567, 5.319], [3.904, 3.24, 8.527], [10.012, 4.357, 8.897], [7.019, 9.969, 9.83], [6.643, 8.289, 7.634], [3.25, 6.953, 9.624], [6.655, 2.742, 12.561], [3.883, 7.885, 12.738], [7.672, 0.173, 7.426], [4.073, 4.634, 14.602], [0.144, 10.117, 7.633], [0.609, 8.67, 5.464], [5.844, 3.1, 6.763], [0.024, 8.908, 8.714], [0.727, 7.261, 6.265], [7.322, 1.73, 5.24], [3.933, 5.977, 15.633], [1.122, 6.608, 12.422], [2.486, 5.66, 10.361], [1.306, 0.767, 5.708], [0.179, 10.134, 6.003], [5.045, 8.102, 11.693], [0.671, 2.4, 7.681], [6.26, 7.028, 11.904], [3.73, 6.478, 6.532], [7.495, 7.1, 5.506], [4.921, 0.817, 9.487], [7.357, 3.101, 6.146], [10.285, 6.267, 18.983], [5.036, 6.684, 18.959], [7.394, 6.419, 24.335], [5.954, 2.953, 20.498], [2.291, 4.536, 20.602], [8.542, 1.169, 24.763], [2.307, 3.437, 18.209], [8.868, 2.92, 22.95], [9.647, 3.871, 17.19], [2.414, 6.562, 19.108], [3.292, 4.665, 24.76], [0.894, 2.916, 22.757], [0.855, 8.168, 24.716], [1.06, -0.482, 20.693], [1.292, 2.704, 20.743], [8.543, 8.167, 24.763], [8.884, 7.699, 19.321], [6.143, 2.921, 22.75], [3.392, 8.298, 19.428], [1.935, 1.311, 14.809], [3.71, 4.856, 18.957], [7.394, 2.919, 24.336], [3.298, 8.172, 24.759], [6.102, 8.17, 24.704], [4.734, 8.171, 23.23], [2.341, 1.068, 20.629], [9.986, 8.169, 23.241], [3.297, 1.169, 24.759], [7.522, 0.1, 19.147], [3.613, 2.919, 22.942], [10.143, 8.182, 20.914], [7.408, 8.041, 17.931], [3.47, 8.268, 17.316], [3.618, 6.42, 22.95], [10.319, 1.426, 14.389], [4.733, 1.171, 23.23], [7.397, -0.582, 24.336], [0.853, 1.17, 24.718], [9.985, 1.17, 23.242], [2.147, 2.918, 24.34], [6.126, 9.842, 20.553], [1.691, 9.398, 18.864], [8.866, 6.422, 22.945], [6.097, 4.67, 24.707], [2.147, 6.419, 24.341], [6.144, 6.418, 22.748], [0.896, 6.422, 22.756], [5.146, 4.801, 21.041], [3.617, -0.578, 22.943], [4.909, 3.286, 18.934], [9.59, 9.168, 17.821], [2.152, -0.582, 24.342], [2.188, 8.213, 21.076], [6.186, 6.576, 20.627], [7.752, 3.17, 19.841], [10.315, 1.102, 21.155], [5.322, 1.13, 21.063], [0.849, 4.673, 24.708], [6.437, 9.878, 16.577], [8.54, 4.672, 24.76], [4.731, 4.668, 23.232], [5.492, 8.138, 17.225], [6.101, 1.172, 24.703], [4.886, 8.2, 21.118], [7.825, 5.912, 19.673], [9.2, 4.358, 19.301], [7.428, 8.254, 20.681], [8.87, -0.581, 22.95], [0.896, -0.582, 22.761], [6.145, -0.582, 22.75], [1.116, 6.371, 20.622], [9.981, 4.672, 23.236], [1.044, 1.281, 16.884], [10.258, 7.349, 15.179], [8.512, 1.123, 16.759], [8.111, 10.046, 14.364], [7.974, -0.375, 17.491], [8.52, 6.409, 12.724], [9.303, 0.265, 13.395], [5.054, 9.455, 18.946], [2.089, 2.821, 13.05], [1.892, 4.863, 13.771], [8.216, 3.051, 15.527], [4.555, 7.668, 10.19], [-0.063, 9.459, 13.149], [0.88, 2.979, 17.286], [1.401, 3.546, 15.644], [3.685, 5.279, 17.04], [10.187, 4.666, 21.077], [1.91, 9.828, 15.271], [10.163, 4.66, 14.138], [3.692, 2.049, 15.315], [1.358, 8.539, 16.884], [0.087, 2.822, 19.143], [7.917, 2.299, 13.476], [2.04, 8.574, 13.458], [9.237, 6.132, 14.403], [2.364, 0.377, 12.893]]}, "run_times": ["melt and quench of 2 cells with the learned potential PET-MAD, 64 runs (170 atoms): 2,051 to 5,493 s each on 4 vCPUs (AMD EPYC, Intel Xeon).", "r²SCAN relaxation, 128 runs (170 atoms): 131 to 1,350 s each on 16 vCPUs (AMD EPYC, Intel Xeon).", "HSE06 single point, 4 runs (170 atoms): 487 to 845 s each on 16 vCPUs (AMD EPYC, Intel Xeon)."]}